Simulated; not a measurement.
{"formula": "Ca2Zn2Ge3", "space_group": "Cmcm", "property": "orbital make-up of the electronic states", "method": {"name": "r²SCAN, with Löwdin's projections of the states", "program": "our DFT code", "known_error": "In our tests on 61 crystals, our DFT code and VASP agreed within 0.05 eV on a centre and 1 point on a share nine times in ten, but another choice of orbitals often changes a share by 10 to 60% of itself, and typically moves a centre by 0.1 eV, or by 0.3 for an early metal's d and 0.7 for a metal's p."}, "notes": ["Our DFT code projects the states on free atoms' orbitals, made orthogonal by Löwdin's method, and our own script averages over energy, so counts and shares are approximate.", "A shell's centre is the mean energy of the middle 80% of its filled states, over all its element's atoms, and its marks are the means around their 10% and 90% points. Its count includes its share of the bonds, so a formally empty shell has one too.", "In our tests against measurement (in arXiv:1505.05245 and arXiv:2007.11150), r²SCAN put the d states of Zn and Cd 1.6 to 3.2 eV too high.", "Energies are from the Fermi level, and states are counted down to −17 eV. A shell may have gaps between its marks, so its centre is a mean and needn't be a level. Weight in a distant band can pull a mark far out, and the centre too.", "Densities of states are of both spins, and are converged to about 5%, except beside narrow peaks and in dips. Those at the Fermi level are averaged over about 0.1 eV, so beside a steep edge they take in its tail.", "The rest of the states lies in shells that aren't named, such as most elements' outer s, or in no orbital, as between the atoms. Most metals' empty p shells aren't projected on, so their neighbours' counts and shares take in part of that weight.", "The empty d shell of Ca is projected on for the shares, and not for the counts.", "The d shell of Ca is wide enough to take in part of the neighbours' states, so its weight at the Fermi level can be too high."], "structure": {"cell": {"a": 4.524, "b": 18.486, "c": 6.776}, "sites": [["Ca", "4c", 0, 0.0493, 0.25], ["Ca", "4c", 0, 0.8466, 0.25], ["Zn", "8f", 0, 0.3098, 0.5597], ["Ge", "4c", 0, 0.2236, 0.25], ["Ge", "8f", 0, 0.4377, 0.0672]], "relaxed_in": "r²SCAN", "starting_structure": "a calculated one from the Alexandria database"}, "values": {"filled_shells": {"Zn 3d": {"electrons_per_atom": 10.0, "centre_eV": -8.22, "lower_mark_eV": -8.6, "upper_mark_eV": -7.9}, "Ge 4s": {"electrons_per_atom": 1.6, "centre_eV": -9.18, "lower_mark_eV": -11.5, "upper_mark_eV": -4.2}, "Ge 4p": {"electrons_per_atom": 3.7, "centre_eV": -3.28, "lower_mark_eV": -7.3, "upper_mark_eV": -1.1}}, "states_at_the_fermi_level_per_eV_per_atom": 0.23, "mean_states_per_eV_per_atom_in_ranges_from_the_fermi_level": {"−1.5 to 0 eV": 0.23, "−0.3 to 0 eV": 0.21, "0 to 0.3 eV": 0.28, "0 to 1.5 eV": 0.41}, "shares_at_the_fermi_level_percent": {"Ge 4p": 38, "Ca 3d": 32, "Ge 4s": 6, "Zn 3d": 1, "the rest": 23}, "states_at_the_fermi_level_per_eV_per_atom_of_its_element": {"Ca 3d": 0.26, "Zn 3d": 0.007, "Ge 4s": 0.034, "Ge 4p": 0.2}}, "ground_state": {"method": "r²SCAN", "program": "our DFT code", "energy_above_hull_meV_per_atom": 63, "magnetic_order": "none"}, "notes_on_the_results": {"notes": ["Within 1.5 eV of the Fermi level the density of states, per eV and atom and averaged over about 0.1 eV, is highest (0.56) at +1.05 eV. Within 1.5 eV of the Fermi level it is lowest (0.18) at −0.35 eV."]}, "run_times": {"this_property": ["Our DFT code, r²SCAN single point with density of states, 2 runs (14 atoms, 384 k-points, 2,250-point k-mesh for the density of states): 76 s to 1.8 min each on 16 vCPUs.", "Of these, the runs added for the analysis of the shells (methods run: r²SCAN) used 20 vCPU-minutes.", "Of these, the runs added for the analysis of the Fermi level (methods run: r²SCAN) used 29 vCPU-minutes.", "A calculation may also rest on runs that weren't added for it."]}}